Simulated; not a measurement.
{"formula": "LaCuOTe", "space_group": "P4/nmm", "property": "surface energy and band edges", "of": {"face": "(1 0 1)", "termination": "La, with CuO at 0.48 Å beneath it as cut"}, "method": {"name": "r²SCAN on a slab, with HSE06 for the band edges that are marked so", "program": "dft", "known_error": "In our tests on ten faces, ionisation energies were on average 0.4 eV off in HSE06 and 0.8 in r²SCAN, and up to 1.1 and 1.7 too low (MgO), and seven faces' affinities 0.3 and 0.4 eV off on average, and up to 0.9 and 1.2; the surface energy is untested."}, "notes": ["The band edges are the crystal's own, and leave out the face's states in the gap.", "The cut breaks 9.3 La–Te (3.50 Å), 4.7 Cu–Cu (2.95 Å), 4.7 Cu–Te (2.65 Å) and 4.7 La–O (2.40 Å) bonds per nm², for the two new faces together.", "The Cu–Cu pairs were taken for bonds by their distances alone. Here those atoms are at most weakly bonded to each other, so those pairs are better read as contacts.", "The slab is bare and stoichiometric. A learned potential (PET-OMat) chose its cut and starting positions, from which r²SCAN relaxed it, with its middle held. A reconstruction may have been missed.", "The remaining notes are on the crystal's structure and ground state.", "r²SCAN puts Cu's and Ag's filled d levels too high, so such a compound's gap is typically 0.6 to 1.1 eV too narrow, and can close.", "With spin–orbit coupling a gap in r²SCAN is usually too narrow, so it needn't be nearer the real one than the gap without."], "structure": {"origin_choice": 2, "cell": {"a": 4.178, "c": 9.376}, "sites": [["La", "2c", 0.25, 0.25, 0.3737], ["Cu", "2a", 0.75, 0.25, 0], ["O", "2b", 0.75, 0.25, 0.5], ["Te", "2c", 0.25, 0.25, 0.8266]], "relaxed_in": "r²SCAN", "starting_structure": "a calculated one from the Materials Project", "slab": {"atoms": 40, "thickness_A": 19.1, "surface_cell": {"a": 4.18, "b": 10.26, "gamma": 90.0}}}, "values": {"surface_energy_J_per_m2": 0.63, "ionisation_energy_eV": 2.81, "electron_affinity_eV": 1.32, "ionisation_energy_hse06_eV": 3.18, "electron_affinity_hse06_eV": 0.97, "gap_at_face_eV": 1.28, "filled_surface_states_above_valence_top_eV": 0.21, "tensile_surface_stress_averaged_over_directions_N_per_m": 0.2, "outer_atoms_move_out_from_slab_middle_A": {"La": -0.27}}, "ground_state": {"method": "r²SCAN", "program": "dft", "energy_above_hull_meV_per_atom": 9, "magnetic_order": "none"}, "notes_on_the_results": {"notes": ["The values leave out spin–orbit coupling, which takes the crystal's gap from 1.48 to 1.32 eV, and can move both band edges.", "Another cut of this face gives 0.63 J/m²."]}, "run_times": {"this_property": ["The learned potential PET-OMat, first guess at the structure, which DFT may not use (8 atoms): 8 s on 4 vCPUs (Intel Xeon).", "The learned potential PET-OMat, screening and relaxations of candidate slabs, 3 runs (at most 128 atoms): from 28 s (1 face) to 2.8 min (12 faces) on 16 vCPUs (Intel Xeon), summing to 3.8 min.", "r²SCAN relaxation in a fixed cell, 8 runs (cell with vacuum): from 21 s (48 atoms, 9 k-points, 2 steps) to 54 s (48 atoms, 8 k-points, 6 steps) on 16 vCPUs (AMD EPYC), summing to 4.2 min.", "r²SCAN single point, 12 runs: from 9 s (8 atoms, 80 k-points) to 57 s (24 atoms, 6 k-points, cell with vacuum) on 4 vCPUs, summing to 6.2 min.", "r²SCAN single point, 4 runs (cell with vacuum): from 22 s (40 atoms, 10 k-points) to 37 s (48 atoms, 25 k-points) on 16 vCPUs (AMD EPYC), summing to 1.9 min.", "r²SCAN single point with band energies, 4 runs (cell with vacuum): from 59 s (40 atoms, 10 k-points, bands at 21 k-points) to 90 s (48 atoms, 25 k-points, bands at 28 k-points) on 16 vCPUs (AMD EPYC), summing to 4.8 min.", "r²SCAN single point with band energies, 2 runs (8 atoms, bands at 1 k-point): 6 s (147 k-points) and 6 s (75 k-points) on 4 vCPUs (AMD EPYC).", "HSE06 single point with band energies (8 atoms, 147 k-points, bands at 2 k-points): 30 s on 16 vCPUs (AMD EPYC).", "HSE06 single point, 4 runs (cell with vacuum): from 8.4 min (24 atoms, 6 k-points) to 14 min (32 atoms, 9 k-points) on 16 vCPUs (AMD EPYC), summing to 44 min.", "Together these used 16 vCPU-hours.", "These runs were for 4 cuts of its faces together."]}}